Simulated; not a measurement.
{"formula": "Sr2ZnO3", "space_group": "Pnma", "property": "point defect", "of": {"defect": "Pr on Sr's site", "site": ["Sr", "4c", 0.0912, 0.25, 0.2175]}, "method": {"name": "HSE06 supercell at one k-point, with the atoms held where r²SCAN left them after a search in PBEsol, and corrected for its size, with the 4f electrons of Pr held in the core, as many as Pr³⁺ has", "program": "VASP 6.6.1, with our DFT code for the band gap and the permittivities, and pydefect 0.10.1 for the correction", "known_error": "This sort of defect wasn't checked systematically, but donors' levels deeper than 0.1 eV were 0.3 eV from measured ones on average, and anion vacancies' 0.5 eV; any level at which the 4f shell of Pr gains or loses an electron is missing, and so is any charge that needs one."}, "notes": ["Charges from +1 to −1 were calculated, in a supercell of 96 atoms whose images lie 10.0 Å apart. There, at one mean-value k-point, away from Γ, VASP relaxed eleven defect structures with PBEsol, and then, with r²SCAN, the best at each charge that the defect held. A relaxation stops, often at its first step in the second functional, once it is predicted to gain under 4 meV more in the first or 8 meV in the second, and that gain is counted. One that runs out of steps may have up to 50 meV left. The size correction (after Kumagai and Oba) uses a static permittivity of 12.6 to 13.7 by axis. Of two sites it is on the one that is lowest at a charge of +1, by 0.17 eV in PBEsol. Its other charges were started only there, and on another site its levels may differ.", "Only the nearest neighbours are listed, so longer bonds may be left out.", "The remaining notes are on the crystal's structure and ground state.", "The gap in r²SCAN is typically 20 to 30% too narrow, by our tests."], "caution": "Some of these results are doubtful; see the notes after them.", "values": {"host_band_gap_eV": 4.3, "stable_charges": [1, 0], "transition_levels": [{"charges": "+1/0", "above_valence_band_eV": 4.27, "below_conduction_band_eV": 0.03, "kind": "shallow donor"}]}, "structure": {"cell": {"a": 7.222, "b": 3.485, "c": 13.917}, "sites": [["Sr", "4c", 0.0912, 0.25, 0.2175], ["Sr", "4c", 0.2196, 0.25, 0.9514], ["Zn", "4c", 0.1121, 0.25, 0.6248], ["O", "4c", 0.0197, 0.25, 0.4], ["O", "4c", 0.1655, 0.25, 0.7667], ["O", "4c", 0.363, 0.25, 0.5711]], "relaxed_in": "r²SCAN", "starting_structure": "a guess, made by putting other elements into another crystal's structure, and relaxing or resizing it with learned potentials"}, "ground_state": {"method": "r²SCAN", "program": "our DFT code", "energy_above_hull_meV_per_atom": 6, "magnetic_order": "none"}, "notes_on_the_results": {"notes": ["VASP then ran HSE06 on two of the defect's structures and on the perfect cell, with the atoms held. Those are the states that were stable in r²SCAN or might become so, and the hybrid hasn't tested any other charge. The valence-band top is the perfect cell's highest level, moved by r²SCAN's step from its k-point to the true top, and the gap of 4.3 eV is HSE06's by our DFT code.", "As the Fermi level rises through the gap, the defect's charge goes from +1 to 0. (+1/0) is shallow: no deeper state of its electron was found, and a hydrogen-like model with a calculated band mass of 0.35 free-electron masses binds it by roughly 0.027 eV. No negative state was found to be stable in the gap.", "Counting from the valence-band top, the study from r²SCAN's energies, in the same gap, has (+1/0) shallow, about 0.027 eV from the conduction-band bottom by a hydrogen-like model.", "At a charge of +1, it has 7 O at 2.47 to 2.59 Å and 2 Zn at 3.06 Å, where Sr had 7 O at 2.55 to 2.70 Å and 2 Zn at 3.05 Å.", "In HSE06 some of the charge is in a band at a charge of 0, so that state is left out.", "The 4f electrons of Pr are held in the core, so any band edge, level or trapping that they would bring is left out. At a charge of −1 the extra electrons spread widely from each of the search's usual starting structures that settled in PBEsol, whose conduction band lies too low. So four distorted starting structures were relaxed again at a k-point where that band lies 0.74 eV higher. None gave a settled structure with those electrons localised in the gap. A DX centre isn't ruled out.", "These further numbers aren't settled. A state at a charge of 0 isn't counted, since some of the charge is in a band. If it is counted, then by HSE06's own states, at +1 and 0, (+1/0) lies 0.26 eV inside the conduction band. The energy of so spread an electron depends on the cell. At its one k-point, the perfect crystal's lowest empty level lies 0.54 eV above the conduction-band bottom, and the electron gains up to 0.09 eV by exchange with itself.", "A shallow level's depth isn't the hybrid's own, since the model takes its mass and permittivity from the study in r²SCAN. HSE06 often makes so wide a gap too narrow, by a few tenths of an eV or, in the widest, by over 2 eV, so levels may lie further from one edge or both than is given, and one just inside the true gap may be missed."]}, "run_times": {"this_property": ["Our DFT code, r²SCAN single point (24 atoms, 30 k-points): 18 s on 4 vCPUs (AMD EPYC).", "Our DFT code, HSE06 single point (24 atoms, 24 k-points): 64 s on 16 vCPUs (AMD EPYC).", "Our DFT code, r²SCAN single point with band energies (24 atoms, 72 k-points, bands at 4 k-points): 26 s on 4 vCPUs (AMD EPYC).", "Our DFT code, r²SCAN DFPT Γ-point phonons, permittivity and Born charges with their ground state (24 atoms, 30 k-points, further k-points of its own for the field's response): 78 s on 16 vCPUs (AMD EPYC).", "pydefect, finite-size charge corrections, 16 runs: 2 to 6 s each on 4 vCPUs, summing to 53 s.", "Its runs, timed or not, include those on the perfect crystal, and the semilocal search for the defect's structures."]}}